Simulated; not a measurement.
{"formula": "PtAu2Bi4", "space_group": "Cmmm", "property": "Bader charges", "method": {"name": "r²SCAN+rVV10, with Bader's analysis of the density", "program": "our DFT code", "known_error": "In our tests on over 100 crystals, our DFT code's and VASP's mean charges of an element differed by 0.01 e in the median, and by about 0.3 e at most, in perchlorates, where our DFT code's match a calculation with all the electrons."}, "notes": ["Sites are numbered by element in the order of the structure's list, and are given only where an element's atoms differ by 0.05 e or more.", "A Bader charge is not an oxidation state: in a salt it's usually smaller, and in an alloy it also counts how the atoms share the space.", "Our own script averages the atoms' charges, and gives any maximum of the density on a bond between two like atoms of a non-metal or metalloid to those atoms.", "Electrons between the atoms, as in an electride, count as an atom's unless the density has a maximum there.", "The values leave out spin–orbit coupling."], "values": {"mean_charges_e": {"Pt": -0.91, "Au": -0.52, "Bi": 0.49}, "charges_of_unlike_sites_e": {"Bi1": 0.44, "Bi2": 0.53}, "mean_basin_volumes_Å3": {"Pt": 25.1, "Au": 26.1, "Bi": 27.9}}, "structure": {"cell": {"a": 4.794, "b": 15.796, "c": 4.995}, "sites": [["Pt", "2a", 0, 0, 0], ["Au", "4j", 0, 0.2932, 0.5], ["Bi", "4i", 0, 0.394, 0], ["Bi", "4j", 0, 0.1053, 0.5]], "relaxed_in": "r²SCAN+rVV10", "starting_structure": "a calculated one from the Alexandria database"}, "ground_state": {"method": "r²SCAN+rVV10", "program": "our DFT code", "energy_above_hull_meV_per_atom": 115, "magnetic_order": "none"}, "run_times": {"this_property": ["Our DFT code, r²SCAN+rVV10 single point with Bader charges (7 atoms, 480 k-points): 23 s on 4 vCPUs (AMD EPYC)."]}}